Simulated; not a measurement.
{"formula": "Sc3Hf3FeAs2", "space_group": "P-62m", "property": "orbital make-up of the electronic states", "method": {"name": "r²SCAN, with Löwdin's projections of the states", "program": "our DFT code", "known_error": "In our tests on 61 crystals, our DFT code and VASP agreed within 0.05 eV on a centre and 1 point on a share nine times in ten, but another choice of orbitals often changes a share by 10 to 60% of itself, and typically moves a centre by 0.1 eV, or by 0.3 for an early metal's d and 0.7 for a metal's p."}, "notes": ["Our DFT code projects the states on free atoms' orbitals, made orthogonal by Löwdin's method, and our own script averages over energy, so counts and shares are approximate.", "A shell's centre is the mean energy of the middle 80% of its filled states, over all its element's atoms, and its marks are the means around their 10% and 90% points. Its count includes its share of the bonds, so a formally empty shell has one too.", "Energies are from the Fermi level, and states are counted down to −12 eV, or −17 for Sc 3d, Hf 5d, As 4s and As 4p. A shell may have gaps between its marks, so its centre is a mean and needn't be a level. Weight in a distant band can pull a mark far out, and the centre too.", "Densities of states are of both spins, and are converged to about 5%, except beside narrow peaks and in dips. Those at the Fermi level are averaged over about 0.1 eV, so beside a steep edge they take in its tail.", "The rest of the states lies in shells that aren't named, such as most elements' outer s, or in no orbital, as between the atoms. Most metals' empty p shells aren't projected on, so their neighbours' counts and shares take in part of that weight.", "The d shell of Sc is wide enough to take in part of the neighbours' states, so its weight in the filled states and at the Fermi level can be too high.", "These states are calculated without spin–orbit coupling, which would split Hf 5d.", "The remaining notes are on the crystal's structure and ground state.", "r²SCAN puts the magnetic metals Cr, Fe and Co too low in energy beside many of their compounds, so one that has been made can seem unstable, most of all where that element is among its competing phases.", "r²SCAN can give a metal moments that are too large, or that the real one lacks, and can choose the wrong order."], "structure": {"cell": {"a": 7.332, "c": 3.805}, "sites": [["Sc", "3f", 0.4078, 0, 0], ["Hf", "3g", 0.7607, 0, 0.5], ["Fe", "1a", 0, 0, 0], ["As", "2d", "1/3", "2/3", 0.5]], "relaxed_in": "r²SCAN", "starting_structure": "a calculated one from the Open Quantum Materials Database"}, "values": {"filled_shells": {"Sc 3d": {"electrons_per_atom": 1.8, "centre_eV": -1.69, "lower_mark_eV": -5.1, "upper_mark_eV": -0.3}, "Hf 5d": {"electrons_per_atom": 3.1, "centre_eV": -1.9, "lower_mark_eV": -4.4, "upper_mark_eV": -0.3}, "Fe 3d": {"electrons_per_atom": 6.8, "centre_eV": -2.41, "lower_mark_eV": -3.3, "upper_mark_eV": -1.0}, "As 4s": {"electrons_per_atom": 1.6, "centre_eV": -11.57, "lower_mark_eV": -12.1, "upper_mark_eV": -9.5}, "As 4p": {"electrons_per_atom": 4.0, "centre_eV": -3.61, "lower_mark_eV": -5.1, "upper_mark_eV": -1.7}}, "states_at_the_fermi_level_per_eV_per_atom": 0.59, "mean_states_per_eV_per_atom_in_ranges_from_the_fermi_level": {"−1.5 to 0 eV": 0.78, "−0.3 to 0 eV": 0.7, "0 to 0.3 eV": 0.66, "0 to 1.5 eV": 0.77}, "shares_at_the_fermi_level_percent": {"Hf 5d": 44, "Sc 3d": 38, "Fe 3d": 7, "As 4p": 3, "the rest": 8}, "states_at_the_fermi_level_per_eV_per_atom_of_its_element": {"Sc 3d": 0.67, "Hf 5d": 0.78, "Fe 3d": 0.37, "As 4s": 0.003, "As 4p": 0.075}}, "ground_state": {"method": "r²SCAN", "program": "our DFT code", "energy_above_hull_meV_per_atom": 79, "magnetic_order": "ferromagnetic"}, "notes_on_the_results": {"notes": ["Within 1.5 eV of the Fermi level the density of states, per eV and atom and averaged over about 0.1 eV, is highest (1.18) at −0.40 eV. It stays above half of that from −0.68 to −0.08 eV. Within 1.5 eV of the Fermi level it is lowest (0.51) at −0.80 eV."]}, "run_times": {"this_property": ["Our DFT code, r²SCAN single point with density of states (9 atoms, 324 k-points, 2,057-point k-mesh for the density of states, spin-polarised): 61 s on 16 vCPUs (AMD EPYC)."]}}